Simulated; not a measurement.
{"formula": "Sc5NbCo6", "space_group": "Immm", "property": "electric field gradients and quadrupole couplings", "method": {"name": "r²SCAN", "program": "dft", "known_error": "In our tests on 74 crystals, none a known magnet or with a U, 83 quadrupole couplings lay typically 10% from the measured ones, but small ones can be far off, and in four salts with nearly degenerate d orbitals Fe's Mössbauer splittings were mostly 1.6 to 3 times too large."}, "notes": ["The gradients are those of the magnetic state, whose order, uneven filling of the orbitals or slight distortion can give a site a gradient or an asymmetry that the structure's symmetry forbids.", "The remaining notes are on the crystal's structure and ground state.", "r²SCAN can give a metal moments that are too large, or that the real one lacks, and can choose the wrong order."], "caution": "Some of these results are doubtful; see the notes after them.", "structure": {"cell": {"a": 4.421, "b": 6.257, "c": 13.279}, "sites": [["Sc", "2a", 0, 0, 0], ["Sc", "4i", 0, 0, 0.3307], ["Sc", "4j", 0.5, 0, 0.1658], ["Nb", "2d", 0.5, 0, 0.5], ["Co", "4h", 0, 0.2329, 0.5], ["Co", "8l", 0, 0.2586, 0.1607]], "relaxed_in": "r²SCAN", "starting_structure": "a calculated one from the Alexandria database"}, "values": {"sites": null}, "ground_state": {"method": "r²SCAN", "program": "dft", "energy_above_hull_meV_per_atom": 0, "magnetic_order": "ferromagnetic"}, "notes_on_the_results": {"notes": ["The gradients are for atoms at rest. Vzz is the tensor's principal value of largest size, in 10²¹ V/m², and η its asymmetry. C_Q is the size of eQVzz/h, for ⁹³Nb, which has spin 9/2 and Q = −320 mb (Stone, IAEA, INDC(NDS)-0833, 2021). A site's number counts its element's sites in the structure's order. None is given as a value, since a gradient at Nb didn't settle.", "The gradient at Nb didn't settle, since its Vzz of about +0.28 changes by 0.08 on a coarser mesh of k-points.", "Vzz at other sites: Sc1 −1.37, Sc2 +0.60, Sc3 +0.05, Co1 +0.45, Co2 +0.40 (with η = 0.87, so of unsure sign).", "At another element's site that isn't called unsure, a coarser mesh of k-points may change the gradient by up to a quarter, or by 0.04 × 10²¹ V/m² where it is small."]}, "run_times": {"this_property": ["r²SCAN single point with electric field gradients, 2 runs (12 atoms, spin-polarised): 39 s (480 k-points) and 98 s (1,080 k-points) on 16 vCPUs (AMD EPYC)."]}}